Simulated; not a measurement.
{"formula": "Mg2GaSbO6", "space_group": "R3", "property": "Bader charges", "method": {"name": "r²SCAN, with Bader's analysis of the density", "program": "our DFT code", "known_error": "In our tests on over 100 crystals, our DFT code's and VASP's mean charges of an element differed by 0.01 e in the median, and by about 0.3 e at most, in perchlorates, where our DFT code's match a calculation with all the electrons."}, "notes": ["A Bader charge is not an oxidation state: in a salt it's usually smaller, and in an alloy it also counts how the atoms share the space.", "Our own script averages the atoms' charges, and gives any maximum of the density on a bond between two like atoms of a non-metal or metalloid to those atoms.", "The values leave out spin–orbit coupling.", "The remaining notes are on the crystal's structure and ground state.", "The gap in r²SCAN is typically 20 to 30% too narrow, by our tests."], "values": {"mean_charges_e": {"Mg": 1.76, "Ga": 2.02, "Sb": 3.03, "O": -1.43}, "mean_basin_volumes_Å3": {"Mg": 4.6, "Ga": 7.3, "Sb": 9.0, "O": 13.0}}, "structure": {"cell": {"a": 5.124, "c": 13.675}, "sites": [["Mg", "3a", 0, 0, 0], ["Mg", "3a", 0, 0, 0.497], ["Ga", "3a", 0, 0, 0.2114], ["Sb", "3a", 0, 0, 0.7055], ["O", "9b", 0.0425, 0.6858, 0.2749], ["O", "9b", 0.0426, 0.3545, 0.7745]], "relaxed_in": "r²SCAN", "starting_structure": "a calculated one, made by putting other elements into a structure from the Materials Project or the Crystallography Open Database and relaxing it with the learned potential PET-OMat"}, "ground_state": {"method": "r²SCAN", "program": "our DFT code", "energy_above_hull_meV_per_atom": 28, "magnetic_order": "none"}, "run_times": {"this_property": ["Our DFT code, r²SCAN single point with Bader charges (10 atoms, 432 k-points): 18 s on 4 vCPUs (AMD EPYC)."]}}